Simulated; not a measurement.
{"formula": "C14H16Cl2PtS2", "space_group": "P-1", "property": "relaxed structure and formation energy", "method": {"name": "r²SCAN+rVV10", "program": "dft", "known_error": "On molecular and organic crystals with hydrogen in our tests, none with a Hubbard U, it put 14 formation energies 0.1 eV per atom below their measured enthalpies, and made volumes 5% too small, on average. Its competing phases and elements may have used any of our builds. Put on one zero, their energies agreed within 0.13 meV per atom in nine of ten, but about one magnetic run in fifty ended in another state."}, "notes": ["The values with spin–orbit coupling rest on a further run, with no atom moved. All the others leave it out.", "The hull is built from a list of measured and predicted phases of these elements, in the same method. Most of those were relaxed by a learned potential and then loosely by DFT, which in a few left the potential's cell as it was.", "In our tests the cohesive energies of 22 transition metals missed by 0.4 eV per atom on average, and a compound carries its elements' errors in proportion.", "The formation energy leaves out zero-point energy, which matters with so much hydrogen.", "The cohesive energy is relative to free atoms, and not to free molecules.", "An organic compound can lie far above the hull and still keep, since its bonds change only over high barriers.", "The groups are judged by their atoms' distances, and leave out bonds to metals.", "A label such as C1 counts that element's sites, in the structure's order.", "Our list of phases has no other structure of this formula, so none was compared.", "In a crystal of molecules, the gap in r²SCAN+rVV10 was typically 35 to 45% narrower than by G₀W₀ in our tests.", "With spin–orbit coupling a gap in r²SCAN+rVV10 is usually too narrow, so it needn't be nearer the real one than the gap without."], "values": {"formation_energy_eV_per_atom": -0.113, "energy_above_hull_meV_per_atom": 126, "cohesive_energy_eV_per_atom": 4.69, "band_gap_eV": 2.78, "gap_is_direct": false, "least_direct_gap_eV": 2.8, "density_g_per_cm3": 2.22, "volume_Å3_per_atom": 10.98, "magnetic_order": "none", "formation_energy_with_spin_orbit_eV_per_atom": -0.111, "band_gap_with_spin_orbit_eV": 2.64, "least_direct_gap_with_spin_orbit_eV": 2.67, "covalent_groups_of_non_metals_per_formula_unit": {"C7H8S": 2}, "dimensions_of_bonding": 0, "is_polar": false, "nearest_neighbours_Å": {"C–H": 1.08, "C–C": 1.39, "C–S": 1.78, "Pt–S": 2.3, "Pt–Cl": 2.31}, "neighbours": {"Pt": "2 S at 2.30 Å and 2 Cl at 2.31 Å [PtS₂Cl₂ square, angles 86 to 94°]", "C1, C3, C4, C5 and C6": "1 H at 1.08 to 1.09 Å and 2 C at 1.39 Å (C–C–C 119 to 120°)", "C2": "2 C at 1.39 Å (121° apart) and 1 S at 1.78 Å", "C7": "3 H at 1.09 Å and 1 S at 1.80 Å", "H1, H2, H3, H4, H5, H6, H7 and H8": "1 C at 1.08 to 1.09 Å", "S": "2 C at 1.78 and 1.80 Å (101° apart) and 1 Pt at 2.30 Å", "Cl": "1 Pt at 2.31 Å"}, "lowest_mixture_of_other_formulas": [{"formula": "CH4", "space_group": "I-43m", "share_of_atoms": 0.5, "formation_energy_eV_per_atom": -0.258, "structure_is_from": "the Materials Project"}, {"formula": "C", "share_of_atoms": 0.3}, {"formula": "HCl", "space_group": "Cmc2_1", "share_of_atoms": 0.114, "formation_energy_eV_per_atom": -0.632, "structure_is_from": "the Materials Project"}, {"formula": "PtS2", "space_group": "P-3m1", "share_of_atoms": 0.086, "formation_energy_eV_per_atom": -0.444, "structure_is_from": "the Materials Project"}], "energy_above_that_mixture_meV_per_atom": 126}, "measured": ["Measured at 150 K: a = 6.744 Å, b = 7.947 Å, c = 8.675 Å, α = 88.08°, β = 71.73° and γ = 65.81° (Vigo et al., Crystal Growth & Design, 2006; COD 4508852). The relaxed volume is 4.0% smaller. In the measured cell, the relaxed fractional coordinates put every atom but H within 0.11 Å of its measured place, and every H within 0.35 Å. A measured place of H is often rough, above all where it was found with X-rays, which hardly see H and put it too near the atom that it is bonded to.", "Measured: volume 11.44 Å³/atom (150 K, diffraction)."], "structure": {"cell": {"a": 6.66, "b": 7.894, "c": 8.426, "alpha": 88.67, "beta": 72.68, "gamma": 66.17}, "sites": [["Pt", "1a", 0, 0, 0], ["C", "2i", 0.0248, 0.4196, 0.1977], ["C", "2i", 0.0348, 0.2736, 0.7111], ["C", "2i", 0.0843, 0.5696, 0.1712], ["C", "2i", 0.1519, 0.573, 0.6598], ["C", "2i", 0.2105, 0.2653, 0.5675], ["C", "2i", 0.2679, 0.4169, 0.5421], ["C", "2i", 0.3327, 0.8211, 0.2522], ["H", "2i", 0.1152, 0.2971, 0.1062], ["H", "2i", 0.1983, 0.6904, 0.6417], ["H", "2i", 0.2193, 0.5666, 0.0594], ["H", "2i", 0.3006, 0.1433, 0.4759], ["H", "2i", 0.3331, 0.7925, 0.3792], ["H", "2i", 0.4018, 0.4119, 0.4288], ["H", "2i", 0.4033, 0.9236, 0.2118], ["H", "2i", 0.4313, 0.6943, 0.1656], ["S", "2i", 0.034, 0.9233, 0.2586], ["Cl", "2i", 0.3894, 0.8358, 0.859]], "relaxed_in": "r²SCAN+rVV10", "before_relaxation": {"source": "a measured one from the Crystallography Open Database", "space_group": "P-1", "cell": {"a": 6.744, "b": 7.947, "c": 8.675, "alpha": 88.08, "beta": 71.73, "gamma": 65.81}, "sites": [["Pt", "1a", 0, 0, 0], ["C", "2i", 0.0198, 0.425, 0.2012], ["C", "2i", 0.0356, 0.2711, 0.7141], ["C", "2i", 0.0813, 0.5717, 0.1712], ["C", "2i", 0.1545, 0.5655, 0.6559], ["C", "2i", 0.2061, 0.2602, 0.5725], ["C", "2i", 0.2653, 0.4101, 0.5424], ["C", "2i", 0.3367, 0.8172, 0.2395], ["H", "2i", 0.0965, 0.3173, 0.1244], ["H", "2i", 0.1975, 0.6661, 0.6363], ["H", "2i", 0.2006, 0.566, 0.0745], ["H", "2i", 0.2828, 0.1523, 0.4959], ["H", "2i", 0.3482, 0.7673, 0.3428], ["H", "2i", 0.3815, 0.4054, 0.4441], ["H", "2i", 0.3995, 0.9103, 0.2197], ["H", "2i", 0.4241, 0.7163, 0.1501], ["S", "2i", 0.0372, 0.9238, 0.2507], ["Cl", "2i", 0.3843, 0.8396, 0.8565]]}}, "notes_on_the_results": {"notes": ["DFT reaches this structure both by itself and after a learned potential has taken the relaxation's first steps. No distortion of lower symmetry was looked for, except any that an order of spins or orbitals brings, so the crystal may be unstable against one.", "The strongest bonds, judged by their lengths, form separate PtC₁₄H₁₆S₂Cl₂ groups, and the shortest contact between those is H–H at 2.33 Å. Between atoms other than H it is C–C at 3.36 Å.", "The formation energy is relative to fcc Pt, graphite, H₂ molecules, orthorhombic S₈ and Cl₂ molecules.", "No moments survive from a start with parallel spins.", "The band gap is indirect, from the zone-boundary point k = (0.5, 0, 0) to a point near k = (0.29, 0.26, 0.21). The least direct gap lies at a point near k = (0.33, 0.3, 0.28). Here k is in the reciprocal axes of the conventional cell."]}, "run_times": {"relaxation_and_ground_state": ["The learned potential PET-MAD, first guess at the structure, which DFT may not use (35 atoms): 25 s on 4 vCPUs (AMD EPYC).", "r²SCAN+rVV10 single point, 3 runs (35 atoms): from 7 s (18 k-points) to 26 s (36 k-points, spin-polarised) on 16 vCPUs (Intel Xeon), summing to 52 s.", "r²SCAN+rVV10 relaxation, 5 runs (35 atoms): from 10 s (36 k-points, 2 steps) to 33 s (36 k-points, 14 steps) on 16 vCPUs (Intel Xeon), summing to 1.7 min.", "r²SCAN+rVV10 single point with band energies, 3 runs (35 atoms, 36 k-points): from 11 s (bands at 40 k-points) to 19 s (bands at 77 k-points) on 16 vCPUs (Intel Xeon), summing to 45 s.", "r²SCAN+rVV10+SOC single point with band energies, 2 runs (35 atoms, 18 k-points): 16 s (bands at 15 k-points) and 27 s (with a search for the band edges over many further k-points) on 16 vCPUs (Intel Xeon).", "Together these used 66 vCPU-minutes."]}}